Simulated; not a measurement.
{"formula": "Ti3BBi", "space_group": "Cmcm", "property": "orbital make-up of the electronic states", "method": {"name": "r²SCAN, with Löwdin's projections of the states", "program": "our DFT code", "known_error": "In our tests on 61 crystals, our DFT code and VASP agreed within 0.05 eV on a centre and 1 point on a share nine times in ten, but another choice of orbitals often changes a share by 10 to 60% of itself, and typically moves a centre by 0.1 eV, or by 0.3 for an early metal's d and 0.7 for a metal's p."}, "notes": ["Our DFT code projects the states on free atoms' orbitals, made orthogonal by Löwdin's method, and our own script averages over energy, so counts and shares are approximate.", "A shell's centre is the mean energy of the middle 80% of its filled states, over all its element's atoms, and its marks are the means around their 10% and 90% points. Its count includes its share of the bonds, so a formally empty shell has one too.", "Energies are from the Fermi level, and states are counted down to −17 eV. A shell may have gaps between its marks, so its centre is a mean and needn't be a level. Weight in a distant band can pull a mark far out, and the centre too.", "Densities of states are of both spins, and are converged to about 5%, except beside narrow peaks and in dips. Those at the Fermi level are averaged over about 0.1 eV, so beside a steep edge they take in its tail.", "The rest of the states lies in shells that aren't named, such as most elements' outer s, or in no orbital, as between the atoms. Most metals' empty p shells aren't projected on, so their neighbours' counts and shares take in part of that weight.", "These states are calculated without spin–orbit coupling, which would split Bi 6p."], "structure": {"cell": {"a": 3.418, "b": 11.223, "c": 8.701}, "sites": [["Ti", "4c", 0, 0.0333, 0.25], ["Ti", "8f", 0, 0.3783, 0.0431], ["B", "4a", 0, 0, 0], ["Bi", "4c", 0, 0.747, 0.25]], "relaxed_in": "r²SCAN", "starting_structure": "a calculated one from the Open Quantum Materials Database"}, "values": {"filled_shells": {"Ti 3d": {"electrons_per_atom": 2.9, "centre_eV": -1.65, "lower_mark_eV": -4.7, "upper_mark_eV": -0.3}, "B 2p": {"electrons_per_atom": 2.7, "centre_eV": -2.33, "lower_mark_eV": -4.3, "upper_mark_eV": -1.3}, "Bi 6s": {"electrons_per_atom": 1.6, "centre_eV": -11.89, "lower_mark_eV": -12.7, "upper_mark_eV": -8.9}, "Bi 6p": {"electrons_per_atom": 3.7, "centre_eV": -3.58, "lower_mark_eV": -5.4, "upper_mark_eV": -1.6}}, "states_at_the_fermi_level_per_eV_per_atom": 0.68, "mean_states_per_eV_per_atom_in_ranges_from_the_fermi_level": {"−1.5 to 0 eV": 0.71, "−0.3 to 0 eV": 0.68, "0 to 0.3 eV": 0.64, "0 to 1.5 eV": 0.87}, "shares_at_the_fermi_level_percent": {"Ti 3d": 89, "Bi 6p": 4, "B 2p": 3, "the rest": 4}, "states_at_the_fermi_level_per_eV_per_atom_of_its_element": {"Ti 3d": 1.0, "B 2p": 0.087, "Bi 6s": 0.007, "Bi 6p": 0.15}}, "ground_state": {"method": "r²SCAN", "program": "our DFT code", "energy_above_hull_meV_per_atom": 88, "magnetic_order": "none"}, "notes_on_the_results": {"notes": ["Within 1.5 eV of the Fermi level the density of states, per eV and atom and averaged over about 0.1 eV, is highest (1.52) at +1.45 eV. Within 1.5 eV of the Fermi level it is lowest (0.52) at −1.35 eV."]}, "run_times": {"this_property": ["Our DFT code, r²SCAN single point with density of states (10 atoms, 484 k-points, 3,200-point k-mesh for the density of states): 59 s on 16 vCPUs (Intel Xeon)."]}}